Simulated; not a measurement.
{"formula": "PaOBr3", "space_group": "C2/m", "property": "dielectric response", "method": {"name": "r²SCAN perturbation theory for the field, and r²SCAN+rVV10 finite displacements for the vibrations, at 0 K", "program": "dft", "known_error": "In our tests against measurements, in r²SCAN, electronic permittivities under 5, in transition metals' compounds, were typically 10% off (4 crystals), and static ones under 20 were 4% off (85, mostly measured at room temperature), but no tested crystal had Pa or a heavier actinide."}, "notes": ["The indices and the reflectance, at normal incidence, hold well below the gap and above the vibrations, and the polarisability is by Clausius and Mossotti's relation. A single permittivity is a mean over directions, and the single index and the reflectance follow from the mean electronic permittivity. The principal indices are listed lowest first, and the birefringence is their spread.", "Tensors have x along a and y in the plane of a and b, and a Born tensor is that of the atom at its site's listed position, with a row for each direction of the field. An element's sites are numbered in the structure's order.", "The listed frequencies are harmonic, at Γ and transverse, with each degenerate set given once. Stability away from Γ wasn't calculated.", "The values leave out spin–orbit coupling.", "The remaining notes are on the crystal's structure and ground state.", "Few compounds of Pa have been made, so a missing competing phase is likelier than usual.", "Where empty 5f levels set the gap, that in r²SCAN+rVV10 can be far narrower than a hybrid functional's, and we haven't tested it against measurement.", "With spin–orbit coupling a gap in r²SCAN+rVV10 is usually too narrow, so it needn't be nearer the real one than the gap without."], "caution": "The crystal's structure or ground state is in some doubt; see the notes after the results.", "structure": {"cell": {"a": 16.901, "b": 3.992, "c": 9.716, "beta": 118.69}, "sites": [["Pa", "4i", 0.2123, 0, 0.3144], ["O", "4i", 0.2704, 0, 0.585], ["Br", "4i", 0.0403, 0, 0.2492], ["Br", "4i", 0.3796, 0, 0.356], ["Br", "4i", 0.3332, 0, 0.935]], "relaxed_in": "r²SCAN+rVV10", "starting_structure": "a measured one from the Crystallography Open Database"}, "values": {"static_permittivity": 8.85, "electronic_permittivity": 4.13, "ionic_permittivity": 4.72, "refractive_index": 2.03, "principal_refractive_indices": [1.932, 2.066, 2.095], "birefringence": 0.163, "reflectance_below_the_gap": 0.116, "electronic_polarisability_Å3_per_formula_unit": 17.5, "static_permittivity_tensor": [[5.22, 0, -0.07], [0, 15.2, 0], [-0.07, 0, 6.1]], "electronic_permittivity_tensor": [[4.25, 0, 0.11], [0, 4.39, 0], [0.11, 0, 3.76]], "born_charges_e": [{"site": "Pa", "mean": 5.61, "tensor": [[4.32, 0, -0.02], [0, 7.66, 0], [-0.05, 0, 4.84]]}, {"site": "O", "mean": -2.86, "tensor": [[-0.62, 0, 0.44], [0, -4.97, 0], [0.39, 0, -3.0]]}, {"site": "Br1", "mean": -0.82, "tensor": [[-1.73, 0, -0.33], [0, -0.32, 0], [-0.51, 0, -0.41]]}, {"site": "Br2", "mean": -0.82, "tensor": [[-1.82, 0, -0.2], [0, -0.32, 0], [-0.02, 0, -0.32]]}, {"site": "Br3", "mean": -1.11, "tensor": [[-0.16, 0, 0.12], [0, -2.04, 0], [0.2, 0, -1.12]]}], "infrared_active_frequencies_cm-1": [52, 60, 60, 63, 79, 92, 167, 199, 230, 283, 339, 481], "permittivity_that_each_adds": [0.0, 0.1, 0.2, 0.24, 0.01, 1.47, 0.34, 0.02, 0.16, 0.16, 1.71, 0.3], "other_optical_frequencies_cm-1": [27, 38, 49, 57, 69, 75, 76, 102, 116, 136, 193, 215, 240, 474, 583], "highest_polar_longitudinal_frequency_cm-1": 538}, "ground_state": {"method": "r²SCAN+rVV10", "program": "dft", "energy_above_hull_meV_per_atom": 0, "magnetic_order": "none"}, "notes_on_the_results": {"notes": ["Of the 4.72 that the ions add to the mean permittivity, 1.71 comes from the vibration at 339 cm⁻¹ (kinetic energy 95% O) and 1.47 from that at 92 cm⁻¹ (79% Br and 21% Pa). The lowest vibration that adds 0.1 or more is at 60 cm⁻¹ (75% Br and 23% Pa), and adds 0.10. The polar vibrations' mean frequency, weighted by what each adds and taken over inverse squares, is 116 cm⁻¹.", "The lowest optical vibration's kinetic energy is 84% Br and 16% Pa, and the highest one's 100% O.", "The structure's symmetry forbids piezoelectricity.", "The remaining notes are on the crystal's structure and ground state.", "The crystal's relaxation moved far from the starting structure."]}, "run_times": {"this_property": ["r²SCAN+rVV10 finite-difference Γ-point phonons with their ground state (10 atoms, 60 k-points): 8.8 min on 16 vCPUs (AMD EPYC).", "r²SCAN DFPT permittivity and Born charges with their ground state (10 atoms, 60 k-points, 80-point k-mesh for the field's response in a reduced basis, 240-point k-mesh for the sum of the electric susceptibility): 2.2 min on 16 vCPUs (AMD EPYC).", "Together these used 2.9 vCPU-hours."]}}